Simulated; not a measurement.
{"formula": "Na2Se3", "space_group": "Pnma", "property": "point defect", "of": {"defect": "Na vacancy"}, "method": {"name": "HSE06 supercell at one k-point, with the atoms held where r²SCAN left them after a search in PBEsol, and corrected for its size", "program": "VASP 6.6.1, with our DFT code for the band gap and the permittivities, and pydefect 0.10.1 for the correction", "known_error": "This sort of defect wasn't checked systematically, but donors' levels deeper than 0.1 eV were 0.3 eV from measured ones on average, and anion vacancies' 0.5 eV; it binds localised holes less deeply than our study in r²SCAN, by up to 2 eV in the widest gaps."}, "notes": ["Charges from +3 to −1 were calculated, in a supercell of 80 atoms whose images lie 11.9 Å apart. There, at one mean-value k-point, away from Γ, VASP relaxed eight defect structures with PBEsol, and then, with r²SCAN, the best at each charge that the defect held. A relaxation stops, often at its first step in the second functional, once it is predicted to gain under 4 meV more in the first or 8 meV in the second, and that gain is counted. One that runs out of steps may have up to 50 meV left. The size correction (after Kumagai and Oba) uses a static permittivity of 6.0 to 18.8 by axis."], "caution": "Some of these results are doubtful; see the notes after them.", "values": {"host_band_gap_eV": 1.4, "stable_charges": [0, -1], "further_charges_may_be_stable": true, "transition_levels": [{"charges": "0/-1", "above_valence_band_eV": null, "below_conduction_band_eV": null}]}, "structure": {"cell": {"a": 14.012, "b": 8.409, "c": 4.204}, "sites": [["Na", "8d", 0.1216, 0.0265, 0.2003], ["Se", "4c", 0.0204, 0.25, 0.647], ["Se", "4c", 0.2455, 0.25, 0.843], ["Se", "4c", 0.3813, 0.25, 0.197]], "relaxed_in": "r²SCAN", "starting_structure": "a guess, made by putting other elements into another crystal's structure, and relaxing or resizing it with learned potentials"}, "ground_state": {"method": "r²SCAN", "program": "our DFT code", "energy_above_hull_meV_per_atom": 0, "magnetic_order": "none"}, "notes_on_the_results": {"notes": ["VASP then ran HSE06 on two of the defect's structures and on the perfect cell, with the atoms held. Those are the states that were stable in r²SCAN or might become so, and the hybrid hasn't tested any other charge. The valence-band top is the perfect cell's highest level, moved by r²SCAN's step from its k-point to the true top, and the gap of 1.4 eV is HSE06's by our DFT code.", "As the Fermi level rises through the gap, the defect's charge goes from 0 to −1. (0/−1) isn't settled: at a charge of 0, the study in r²SCAN, with self-interaction taken out, traps its hole, and the hybrid binds it less than that study does, and by under 0.6 eV if at all, on a structure from that study. It isn't known whether the defect can turn positive.", "Counting from the valence-band top, the study from r²SCAN's energies, in the same gap, has (0/−1) at 0.41 eV. That study's energy at a charge of 0 isn't plain r²SCAN's, whose self-interaction tends to spread a carrier. The trapped hole's energy is taken from its orbital, as calculated in the same structure without that carrier.", "At a charge of −1, its 7 nearest Se (at first 2.97 to 3.31 Å away) move by up to 0.2 Å outwards and 0.1 Å inwards.", "With self-interaction taken out, the study in r²SCAN traps a hole 0.41 eV from the valence-band top, at a charge of 0. Methods can differ by half an eV or more on such a carrier, even on one structure.", "These further numbers aren't settled. A state at a charge of 0 isn't counted, since a carrier is bound less than in r²SCAN with its self-interaction taken out. If it is counted, then by HSE06's own states, at 0 and −1, (0/−1) lies 0.19 eV above the valence-band top.", "No starting structure put a second hole into the first one's distortion, so a state with two may lie lower than any here, which would deepen its level or add one.", "The remaining notes are on the crystal's structure and ground state.", "Learned potentials relaxed some other structures of this formula and put them higher, and DFT didn't calculate them, so one may still be lower.", "At its size, the gap in r²SCAN is typically 20 to 40% too narrow, by our tests, and can be under half the real one."]}, "run_times": {"this_property": ["Our DFT code, r²SCAN single point (20 atoms, 30 k-points): 29 s on 4 vCPUs (Intel Xeon).", "Our DFT code, HSE06 single point with band energies (20 atoms, 32 k-points, bands at 2 k-points): 2.7 min on 32 vCPUs (Intel Xeon).", "Our DFT code, r²SCAN single point with band energies (20 atoms, 42 k-points, bands at 4 k-points): 45 s on 4 vCPUs (Intel Xeon).", "Our DFT code, r²SCAN DFPT Γ-point phonons, permittivity and Born charges with their ground state (20 atoms, 48 k-points, further k-points of its own for the field's response): 3.3 min on 16 vCPUs (Intel Xeon).", "Our DFT code, r²SCAN DFPT Γ-point phonons with their ground state (20 atoms, 180 k-points): 4.6 min on 16 vCPUs (Intel Xeon).", "pydefect, finite-size charge corrections, 18 runs: 2 to 5 s each on 4 vCPUs, summing to 61 s.", "Its runs, timed or not, include those on the perfect crystal, and the semilocal search for the defect's structures."]}}